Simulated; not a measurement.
{"fragment": "SiCl3CH3", "formula": "SiCH3Cl3", "face": "W(110)", "about": "Part of a network of reactions for the thermal atomic layer deposition of W on itself. The slab was cut from the crystal at rev-vdW-DF2's lattice (a = 3.172 Å), and is 6.7 Å thick, with its lowest 50% of atoms held. In rev-vdW-DF2's tests of this slab with Cl, CO and an adatom, a finer k-mesh than the energies' moved an energy of adsorption by up to 0.04 eV (2.1%), a wider cell (where the site was the same) by 0.010 eV (0.5%), and more held layers by 0.02 eV (0.8%), where the percentages are of those energies' mean size.", "method": "Plane-wave PAW DFT. rev-vdW-DF2 made the structures and vibrations, from starts that learned potentials proposed, and r²SCAN+rVV10, optB88-vdW and RPBE are single points on those structures. optB88-vdW is close kin to rev-vdW-DF2, so their agreement shows little, and RPBE has no dispersion, so it binds large fragments too weakly. A star marks what is adsorbed. Each fragment is alone in its cell on a clean face, where a film that grows is crowded and rough. Energies are electronic, with no zero-point energy unless they say so. The slab is W64, with its lowest 32 atoms held, in a cell of 1.14 nm² by 25 Å, with a dipole correction. Its k-mesh is 3×3 for structures and 3×3 for energies, which are extrapolated from a Gaussian smearing of 0.2 eV. Each energy had a search for lower electronic states. rev-vdW-DF2's also tested for a magnet, and the other methods have spin only where it found one. Free molecules and solids were relaxed in rev-vdW-DF2 too, in cells and meshes of their own, and each method has one cutoff for them and the slab. Atoms count as bonded within 1.22 times the sum of their covalent radii plus 0.1 Å, and hollows of different stacking aren't told apart. Wavenumbers are with the slab held still, so by the reduced mass the stretch of a bond to one of its atoms is too low, by up to about half where that atom is much the lighter.", "search": "The learned potential PET-MAD relaxed 112 starts, which were made by bringing the free molecule down onto the face, so a form that lies behind a barrier isn't among them. It then tried 96 changes to the lowest. Another learned potential relaxed 144 more starts. DFT relaxed 5 of the proposed structures.", "known_errors": ["Against 9 binding energies of H, O and small molecules on Ru, Rh and Ir, derived from measurements, the mean absolute error was 0.33 eV (29% of the mean size) in rev-vdW-DF2, 0.49 (43%) in r²SCAN+rVV10, 0.33 (29%) in optB88-vdW and 0.29 (25%) in RPBE. In rev-vdW-DF2, all of them were too strong. RPBE's error is mostly that of NH₃ and two alkanes, which it binds too weakly or not at all. In rev-vdW-DF2, 7 differences between them of over 0.2 eV (0.61 on average) were 25% off, and 100% had the right sign. So rev-vdW-DF2 missed our pass mark (0.2 eV and 25%, with differences under 50% off and 85% right in sign). Trends between faces are barely tested. No measured case had a halogen, a precursor or a large ligand, or was on Mo or a compound.", "A random 75 early fragments were searched again, about three times as hard and from another seed. In rev-vdW-DF2 that found a state over 0.1 eV lower (3% of a mean formation energy) in 6 of them, by at most 0.8 eV. The larger ones among them had had about 50 to 65 starts on PET-MAD, where later ones have 112."], "adsorption_energy_eV": {"reaction": "SiCl3CH3(g) → SiCl3CH3*", "rev-vdW-DF2": -0.64, "r²SCAN+rVV10": -0.78, "optB88-vdW": -0.69, "RPBE": 0.39, "range": "1.17 eV, 187% of their mean size (0.14 eV without RPBE)", "signs": "differ, but only by RPBE's"}, "formation_energy_eV": {"reaction": "CH4(g) + SiH4(g) + 3 HCl(g) → SiCl3CH3* + 4 H2(g)", "rev-vdW-DF2": -3.02, "r²SCAN+rVV10": -3.27, "optB88-vdW": -3.15, "RPBE": -1.57, "range": "1.70 eV, 62% of their mean size (0.25 eV without RPBE)", "signs": "agree"}, "desorption": {"about": "Whole, by detailed balance with an ideal gas, assuming that every collision sticks with no barrier, on 15 sites a nm². It may react sooner. The adsorbate's atoms vibrate harmonically on a rigid slab, with imaginary modes and those under 50 cm⁻¹ raised to that, which understates the entropy of what is loosely bound.", "°C": [200, 300, 400], "rev-vdW-DF2_zero_point_change_on_adsorbing_eV": -0.0, "free_energy_of_adsorption_at_10_Pa_eV": {"rev-vdW-DF2": [0.58, 0.82, 1.06], "r²SCAN+rVV10": [0.44, 0.68, 0.92], "optB88-vdW": [0.53, 0.77, 1.01]}, "log10_rate_constant_per_s": {"rev-vdW-DF2": [10.0, 11.0, 11.7], "r²SCAN+rVV10": [8.5, 9.7, 10.6], "optB88-vdW": [9.4, 10.5, 11.3], "range": [1.5, 1.3, 1.1]}, "unbound_at_this_structure_or_too_weakly_bound_for_a_rate_in": ["RPBE"]}, "in_rev-vdW-DF2": {"bonded": "Cl to 1 W (×2)", "bonds_to_the_slab_Å": {"Cl6–W(s)": [2.75], "Cl8–W(s)": [2.75]}, "own_bonds_Å": {"C1–H2": 1.1, "C1–H3": 1.1, "C1–H4": 1.1, "C1–Si5": 1.84, "Si5–Cl6": 2.1, "Si5–Cl7": 2.05, "Si5–Cl8": 2.1}, "bader_charge_e": -0.09, "bader_charges_e": {"C1": -0.78, "H2": 0.05, "H3": 0.05, "H4": 0.05, "Si5": 2.77, "Cl6": -0.75, "Cl7": -0.72, "Cl8": -0.75}, "work_function_eV": {"clean": 5.02, "with_it": 4.21}, "d_band_centre_of_the_bonded_atoms_when_clean_eV": 0.0, "largest_move_of_a_slab_atom_Å": 0.06, "wavenumbers_cm-1": "30 38 44 61 69 81 127 159 164 201 205 208 387 480 537 738 778 780 1244 1368 1378 2890 2987 3031", "poses_and_their_eV_above_it_on_the_structures_mesh": [["Cl to 1 W (×2)", 0.0], ["Cl to 1 W (×2)", 0.03], ["Cl to 1 W (×3)", 0.04]], "structure_Å": "C1 0.00 0.00 3.78; H2 -0.81 -0.52 4.32; H3 0.23 0.94 4.30; H4 -0.35 0.23 2.76; Si5 1.50 -1.06 3.75; Cl6 1.16 -2.90 2.80; Cl7 2.15 -1.52 5.64; Cl8 3.12 -0.13 2.80; W(s) 1.08 -2.71 0.06; W(s) 2.91 -0.11 0.06"}, "run_times": ["a search for a fragment's poses with the learned potential PET-MAD (72 atoms): 262 s on 16 vCPUs (Intel Xeon).", "relaxations with a learned potential, and not DFT (72 atoms): 17 s on one shared H100.", "rev-vdW-DF2 relaxation of a slab, 6 runs (64 to 72 atoms): 78 to 798 s each on 16 vCPUs (AMD EPYC, Intel Xeon).", "rev-vdW-DF2 single point on a slab, with a search for lower electronic states, 4 runs (64 to 72 atoms): 122 to 343 s each on 16 vCPUs (AMD EPYC, Intel Xeon).", "r²SCAN+rVV10 single point on a slab, with a search for lower electronic states, 2 runs (64 to 72 atoms): 151 to 302 s each on 16 vCPUs (AMD EPYC).", "optB88-vdW single point on a slab, with a search for lower electronic states, 2 runs (64 to 72 atoms): 45 to 146 s each on 16 vCPUs (AMD EPYC, Intel Xeon).", "RPBE single point on a slab, with a search for lower electronic states, 2 runs (64 to 72 atoms): 29 to 39 s each on 16 vCPUs (AMD EPYC).", "rev-vdW-DF2 force constants of an adsorbate by finite differences in the DFT code, 2 runs (72 atoms): 726 to 799 s each on 16 vCPUs (AMD EPYC)."]}